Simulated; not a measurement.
{"formula": "CsSnSe2S", "space_group": "P-1", "property": "phonon spectrum", "method": {"name": "harmonic phonons by finite displacements in r²SCAN+rVV10", "program": "The DFT code for the forces and phonopy 4.13 for the interpolation, with our own scripts for the force constants and sums", "known_error": "In our tests of r²SCAN on insulators without moments, the highest optical frequency at Γ, without any longitudinal shift, was typically 1.3% from the measured one (91 crystals) and the entropy at 298 K 1.2% (62), with nine in ten within about 6 and 4%, but one soft polar mode was 30% too low."}, "notes": ["The force constants are from frozen waves at 8 distinct wavevectors, on a superlattice that is at least 13 Å across.", "The LO–TO splitting is from Born charges and ε∞ found by perturbation theory with r²SCAN.", "The sums over the modes are given whether or not the crystal survives to each temperature, and leave out anharmonicity and thermal expansion.", "An instability between the calculated wavevectors could be missed, as could a weak one to a uniform strain.", "The Debye temperature is that of a Debye spectrum with the same mean frequency, and can lie far from the usual one, which rests on the sound waves.", "The dispersion's lines are in the reciprocal axes of the conventional cell, and run from Γ up to the wave that doubles the primitive cell. A point with * is interpolated, which is least sure for the lowest branches, and can make a real mode imaginary. At ζ = 0 the longitudinal modes have their shift for that direction.", "Wavevectors q are in the reciprocal axes of the conventional cell.", "The values leave out spin–orbit coupling.", "The remaining notes are on the crystal's structure and ground state.", "The gap in r²SCAN+rVV10 is typically 20 to 30% too narrow, by our tests."], "structure": {"cell": {"a": 6.97, "b": 7.992, "c": 6.855, "alpha": 93.02, "beta": 108.53, "gamma": 115.47}, "sites": [["Cs", "2i", 0.2463, 0.3862, 0.1754], ["Sn", "2i", 0.2204, 0.9304, 0.5158], ["Se", "2i", 0.1838, 0.6141, 0.6274], ["Se", "2i", 0.3376, 0.9476, 0.1992], ["S", "2i", 0.215, 0.2054, 0.6781]], "relaxed_in": "r²SCAN+rVV10", "starting_structure": "a calculated one, made by putting other elements into a structure from the Materials Project or the Crystallography Open Database and relaxing it with the learned potential PET-OMat"}, "values": {"has_imaginary_modes": false, "highest_frequency_cm-1": 352, "optical_frequencies_at_gamma_cm-1": [41, 44, 52, 55, 58, 68, 70, 74, 78, 85, 92, 97, 104, 111, 130, 142, 145, 150, 188, 216, 227, 228, 252, 252, 268, 327, 352], "frequencies_at_zone_boundary_cm-1": {"q = (0, 0, 1/2)": [16, 30, 38, 38, 46, 52, 53, 60, 61, 67, 73, 80, 85, 93, 99, 105, 111, 126, 144, 146, 155, 188, 216, 229, 231, 252, 257, 268, 330, 352], "q = (0, 1/2, 1/2)": [22, 28, 36, 43, 46, 48, 54, 58, 62, 71, 78, 81, 88, 95, 96, 103, 111, 133, 133, 145, 155, 197, 203, 228, 240, 253, 260, 265, 335, 351], "q = (1/2, 0, 0)": [24, 37, 38, 44, 50, 54, 55, 59, 61, 66, 76, 83, 90, 91, 97, 105, 106, 126, 139, 149, 168, 192, 214, 222, 241, 252, 269, 272, 328, 352], "q = (0, 1/2, 0)": [26, 28, 31, 36, 52, 53, 56, 60, 65, 71, 75, 79, 82, 94, 96, 103, 114, 135, 136, 143, 150, 197, 204, 227, 238, 250, 259, 265, 340, 351], "q = (1/2, 1/2, 0)": [30, 40, 41, 41, 44, 53, 60, 61, 68, 71, 76, 86, 87, 90, 101, 104, 108, 118, 139, 151, 154, 206, 207, 223, 229, 251, 265, 273, 342, 351], "q = (1/2, 1/2, 1/2)": [34, 35, 40, 46, 51, 52, 52, 62, 66, 68, 81, 83, 87, 93, 102, 104, 107, 120, 140, 150, 154, 204, 206, 224, 232, 251, 266, 266, 341, 350], "q = (1/2, 0, 1/2)": [35, 36, 39, 42, 44, 52, 57, 59, 69, 70, 71, 79, 90, 92, 96, 101, 108, 127, 139, 153, 162, 192, 215, 223, 246, 251, 267, 269, 327, 352]}, "dispersion_cm-1": {"(ζ, 0, 0)": {"ζ = 0": [0, 0, 0, 41, 44, 52, 55, 58, 70, 70, 74, 78, 85, 93, 97, 104, 111, 141, 142, 145, 162, 193, 216, 227, 232, 252, 268, 276, 327, 352], "ζ = 1/4*": [17, 26, 40, 41, 47, 55, 57, 61, 64, 66, 67, 80, 87, 88, 98, 105, 111, 133, 141, 147, 166, 193, 215, 224, 237, 252, 268, 275, 327, 352], "ζ = 1/2": [24, 37, 38, 44, 50, 54, 55, 59, 61, 66, 76, 83, 90, 91, 97, 105, 106, 126, 139, 149, 168, 192, 214, 222, 241, 252, 269, 272, 328, 352]}, "(0, ζ, 0)": {"ζ = 0": [0, 0, 0, 41, 46, 52, 56, 58, 70, 70, 74, 79, 85, 95, 97, 104, 111, 138, 142, 145, 151, 189, 216, 227, 234, 252, 252, 268, 338, 352], "ζ = 1/4*": [12, 21, 35, 38, 44, 50, 53, 62, 65, 69, 74, 79, 87, 92, 98, 104, 112, 136, 140, 144, 151, 193, 210, 227, 237, 250, 256, 267, 339, 352], "ζ = 1/2": [26, 28, 31, 36, 52, 53, 56, 60, 65, 71, 75, 79, 82, 94, 96, 103, 114, 135, 136, 143, 150, 197, 204, 227, 238, 250, 259, 265, 340, 351]}, "(0, 0, ζ)": {"ζ = 0": [0, 0, 0, 41, 44, 52, 56, 58, 70, 74, 74, 78, 85, 92, 97, 104, 111, 131, 142, 145, 155, 189, 216, 227, 231, 252, 257, 268, 332, 352], "ζ = 1/4*": [10, 18, 29, 39, 43, 50, 54, 60, 66, 71, 74, 79, 85, 92, 99, 105, 111, 129, 143, 146, 155, 189, 216, 227, 231, 252, 257, 268, 331, 352], "ζ = 1/2": [16, 30, 38, 38, 46, 52, 53, 60, 61, 67, 73, 80, 85, 93, 99, 105, 111, 126, 144, 146, 155, 188, 216, 229, 231, 252, 257, 268, 330, 352]}}, "density_of_states": {"bin_width_cm-1": 20, "percent_of_modes": [1, 9, 15, 13, 11, 8, 6, 7, 1, 3, 4, 6, 5, 6, 0, 0, 3, 4]}, "mean_frequency_cm-1": 135, "mean_frequency_by_element_cm-1": {"Cs": 55, "Sn": 140, "Se": 129, "S": 220}, "debye_temperature_of_the_mean_frequency_K": 258, "widest_gap_cm-1": 47, "branch_groups": [{"branches": 21, "range_cm-1": [0, 168], "kinetic_energy_percent": {"Se": 41, "Cs": 29, "Sn": 19, "S": 12}}, {"branches": 7, "range_cm-1": [188, 280], "kinetic_energy_percent": {"Se": 49, "S": 27, "Sn": 24}}, {"branches": 2, "range_cm-1": [327, 352], "kinetic_energy_percent": {"S": 82, "Sn": 17}}], "zero_point_energy_meV_per_atom": 25.0, "vibrational_free_energy_meV_per_atom": {"50 K": 23, "100 K": 16, "200 K": -12, "298 K": -51, "600 K": -213, "1000 K": -489}, "vibrational_entropy_J_per_K_mol_atoms": {"50 K": 8.7, "100 K": 19.1, "200 K": 33.3, "298 K": 42.6, "600 K": 59.6, "1000 K": 72.2}, "isochoric_heat_capacity_J_per_K_mol_atoms": {"50 K": 11.7, "100 K": 18.1, "200 K": 22.5, "298 K": 23.7, "600 K": 24.6, "1000 K": 24.8}, "isochoric_specific_heat_at_298_K_J_per_g_K": 0.269, "mean_on_site_force_constant_N_per_m": {"Cs": 27, "Sn": 189, "Se": 102, "S": 111}, "rms_displacement_along_one_axis_at_298_K_Å": {"Cs": 0.175, "Sn": 0.132, "Se": 0.15, "S": 0.149}, "rms_displacement_along_one_axis_at_0_K_Å": {"Cs": 0.052, "Sn": 0.041, "Se": 0.05, "S": 0.06}, "rms_displacement_by_axis_at_298_K_Å": {"Cs": {"a": 0.152, "b": 0.2, "c": 0.18}, "Sn": {"a": 0.107, "b": 0.12, "c": 0.16}, "Se": {"a": 0.135, "b": 0.153, "c": 0.173}, "S": {"a": 0.117, "b": 0.137, "c": 0.19}}}, "ground_state": {"method": "r²SCAN+rVV10", "program": "dft", "energy_above_hull_meV_per_atom": 0, "magnetic_order": "none"}, "notes_on_the_results": {"notes": ["The optical frequencies at Γ are without the shift of the longitudinal modes, which takes none above the highest.", "The zone's boundary is listed only where a wave doubles the cell. The softest mode there has 40% of its kinetic energy on Se, 28% on Sn and 26% on Cs, and moves the atoms mostly along b."]}, "run_times": {"this_property": ["r²SCAN+rVV10 single point, 145 runs: from 5 s (10 atoms, 96 k-points) to 92 s (20 atoms, 48 k-points) on 16 vCPUs, summing to 67 min.", "r²SCAN DFPT permittivity and Born charges with their ground state (10 atoms, 48 k-points, further k-points of its own for the field's response): 40 s on 16 vCPUs (Intel Xeon).", "phonopy, phonon spectrum and thermal properties from given force constants (10 atoms): 3 s on 4 vCPUs (Intel Xeon).", "phonopy, phonon density of states from given force constants (10 atoms): 2 s on 4 vCPUs (Intel Xeon).", "phonopy, phonon dispersion from given force constants (10 atoms): 1 s on 4 vCPUs (Intel Xeon).", "Together these used 18 vCPU-hours."]}}